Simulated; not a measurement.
{"formula": "SrAu2O4", "space_group": "I4_1/a", "property": "elastic stiffness", "method": {"name": "r²SCAN, from the stresses under strains of about 1% with the atoms relaxed, at 0 K", "program": "dft", "known_error": "In our tests of r²SCAN on semiconductors and insulators without moments, the bulk modulus was typically 6% from the measured one (167 crystals), and the shear modulus 4%, mostly too high (57)."}, "notes": ["The constants are the independent ones, in Voigt's notation, with x along a and y in the plane of a and b.", "The first three moduli are a polycrystal's, as Hill's means of Reuss's and Voigt's bounds, and they give the sound speeds and the Debye temperature. The hydrostatic bulk modulus is a single crystal's, in the limit of zero pressure. The minimum conductivity is Cahill's estimate of what vibrations alone would carry in the same solid fully disordered, at high temperature, and isn't the crystal's.", "An elastically stable crystal can still have unstable vibrations.", "The values leave out spin–orbit coupling.", "The remaining notes are on the crystal's structure and ground state.", "In our tests on compounds of Rh, Ir, Pd, Pt or Au with oxygen or a halogen, the gap in r²SCAN was typically 30 to 50% narrower than HSE06's, which may itself be too wide.", "With spin–orbit coupling a gap in r²SCAN is usually too narrow, so it needn't be nearer the real one than the gap without."], "values": {"bulk_modulus_GPa": 109, "shear_modulus_GPa": 45.1, "young_modulus_GPa": 119, "poisson_ratio": 0.32, "elastically_stable": true, "elastic_constants_GPa": {"C11": 147, "C12": 69.7, "C13": 82.3, "C33": 258, "C44": 48.6, "C66": 41.4, "C16": -18.4}, "density_g_per_cm3": 9.22, "hydrostatic_bulk_modulus_GPa": 105, "bulk_modulus_bounds_GPa": [105, 113], "shear_modulus_bounds_GPa": [41.4, 48.9], "universal_anisotropy_index": 0.99, "bulk_over_shear_modulus": 2.42, "young_moduli_along_x_y_z_GPa": [88.8, 88.8, 195], "linear_compressibilities_along_x_y_z_per_TPa": [4.15, 4.15, 1.23], "longitudinal_sound_speed_km_per_s": 4.29, "transverse_sound_speed_km_per_s": 2.21, "mean_sound_speed_km_per_s": 2.48, "debye_temperature_K": 306, "minimum_lattice_thermal_conductivity_W_per_m_K": 0.83}, "structure": {"origin_choice": 2, "cell": {"a": 6.213, "c": 10.188}, "sites": [["Sr", "4a", 0, 0.25, 0.125], ["Au", "8d", 0, 0, 0.5], ["O", "16f", 0.151, 0.4692, 0.3268]], "relaxed_in": "r²SCAN", "starting_structure": "a measured one from the Crystallography Open Database"}, "ground_state": {"method": "r²SCAN", "program": "dft", "energy_above_hull_meV_per_atom": 0, "magnetic_order": "none"}, "run_times": {"this_property": ["r²SCAN relaxation in a fixed cell for the elastic constants, 4 runs (14 atoms, 5×5×5 k-mesh): from 17 s (1 step) to 59 s (4 steps) on 4 vCPUs (Intel Xeon), summing to 2.6 min.", "r²SCAN relaxation in a fixed cell for the elastic constants (14 atoms, 5×5×5 k-mesh, 4 steps): 3 s on one H100 GPU.", "Together these used 10 vCPU-minutes and 3 s of an H100."]}}